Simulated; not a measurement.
{"formula": "RhZnGa2", "space_group": "Cmcm", "property": "relaxed structure and formation energy", "method": {"name": "r²SCAN", "program": "dft", "known_error": "On alloys and other crystals with few anions or none in our tests, it missed measured formation enthalpies by 0.05 eV per atom and volumes by 1.5% on average. Its competing phases and elements may have used any of our builds. Put on one zero, their energies agreed within 0.13 meV per atom in nine of ten, but about one magnetic run in fifty ended in another state."}, "notes": ["A learned potential took the relaxation's first steps, and DFT finished it. No distortion of lower symmetry was looked for, except any that an order of spins or orbitals brings, so the crystal may be unstable against one.", "The hull is built from a list of measured and predicted phases of these elements, in the same method. Most of those were relaxed by a learned potential and then loosely by DFT, which in a few left the potential's cell as it was.", "In our tests the cohesive energies of 22 transition metals missed by 0.4 eV per atom on average, and a compound carries its elements' errors in proportion.", "The states at the Fermi level are averaged over about 0.1 eV.", "The formation energy is relative to fcc Rh, hcp Zn and α-Ga.", "Our list of phases has no other structure of this formula, so none was compared."], "values": {"formation_energy_eV_per_atom": -0.389, "energy_above_hull_meV_per_atom": 53, "cohesive_energy_eV_per_atom": 3.54, "band_gap_eV": 0.0, "states_at_fermi_level_per_eV_per_atom": 0.42, "unenhanced_sommerfeld_coefficient_mJ_per_K2_per_mol_of_atoms": 1.0, "density_g_per_cm3": 8.53, "volume_Å3_per_atom": 14.98, "magnetic_order": "none", "dimensions_of_bonding": 3, "is_polar": false, "nearest_neighbours_Å": {"Rh–Ga": 2.55, "Rh–Zn": 2.62}, "neighbours": {"Rh": "6 Ga (4 at 2.55 and 2 at 2.61 Å), 3 Zn (2 at 2.62 and 1 at 2.63 Å) and 2 Rh at 3.11 Å", "Zn": "3 Rh (2 at 2.62 and 1 at 2.63 Å), 8 Ga (4 at 2.84 and 4 at 2.94 Å) and 2 Zn at 3.11 Å", "Ga": "3 Rh (2 at 2.55 and 1 at 2.61 Å), 5 Ga (1 at 2.61, 2 at 2.76 and 2 at 3.11 Å) and 4 Zn (2 at 2.84 and 2 at 2.94 Å)"}, "lowest_mixture_of_other_formulas": [{"formula": "RhGa3", "space_group": "Cmcm", "share_of_atoms": 0.364, "formation_energy_eV_per_atom": -0.449}, {"formula": "RhGa2", "space_group": "Pnma", "share_of_atoms": 0.341, "formation_energy_eV_per_atom": -0.578, "structure_is_from": "OQMD"}, {"formula": "Rh2Zn11", "space_group": "I-43m", "share_of_atoms": 0.295, "formation_energy_eV_per_atom": -0.275, "structure_is_from": "the Materials Project"}], "energy_above_that_mixture_meV_per_atom": 53}, "structure": {"cell": {"a": 3.109, "b": 9.494, "c": 8.122}, "sites": [["Rh", "4c", 0, 0.2408, 0.25], ["Zn", "4c", 0, 0.9634, 0.25], ["Ga", "8f", 0, 0.3661, 0.5354]], "relaxed_in": "r²SCAN", "before_relaxation": {"source": "a calculated one from the Alexandria database", "space_group": "Cmcm", "cell": {"a": 3.193, "b": 9.585, "c": 8.147}, "sites": [["Rh", "4c", 0, 0.2415, 0.25], ["Zn", "4c", 0, 0.9632, 0.25], ["Ga", "8f", 0, 0.3657, 0.5369]]}}, "notes_on_the_results": {"notes": ["No lower state came from starting with parallel or opposed spins."]}, "run_times": {"relaxation_and_ground_state": ["The learned potential PET-MAD, first guess at the structure, which DFT may not use (8 atoms): 10 s on 4 vCPUs (AMD EPYC).", "r²SCAN single point, 7 runs (8 atoms): from 10 s (80 k-points, spin-polarised) to 20 s (288 k-points, spin-polarised, light settings) on 4 vCPUs (AMD EPYC), summing to 1.8 min.", "r²SCAN single point, 4 runs (16 atoms, 144 k-points, spin-polarised, light settings): 7 to 14 s each on 16 vCPUs (AMD EPYC), summing to 38 s.", "r²SCAN relaxation, 2 runs (8 atoms): 10 s (288 k-points, 6 steps) and 15 s (800 k-points, 4 steps) on 16 vCPUs (AMD EPYC).", "r²SCAN single point with band energies (8 atoms, 432 k-points, bands at 318 k-points): 12 s on 16 vCPUs (AMD EPYC).", "Together these used 28 vCPU-minutes."]}}